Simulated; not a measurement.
{"formula": "CsCl", "space_group": "Pm-3m", "property": "the elastic constants, and the bulk, shear and Young's moduli", "method": {"name": "small strains, starting from the crystal as relaxed in r²SCAN+D3", "program": "our DFT code", "run_in": "r²SCAN+D3", "as_run": ["Our DFT code strained the relaxed crystal, in r²SCAN+D3."], "in_general": "The cell is strained slightly along each independent direction, its atoms are relaxed, and the elastic constants are read from the stresses, in the ground state's own method and magnetic order. The moduli are Hill's means for a dense polycrystal at 0 K. They say how a perfect crystal gives at first, and nothing of when it yields or breaks. Our DFT code, VASP or ABINIT gives the forces and stresses, and our own scripts fit the constants to them. Outside our DFT code they also relax the atoms, and they correct VASP's stress for its cutoff."}, "notes": ["Our DFT code strained the relaxed crystal, in r²SCAN+D3."], "structure": {"cell": {"a": 4.107}, "sites": [["Cs", "1a", 0, 0, 0], ["Cl", "1b", 0.5, 0.5, 0.5]], "relaxed_in": "r²SCAN+D3", "starting_structure": "a measured one from the Crystallography Open Database"}, "values": {"bulk_modulus_in_GPa": 20, "shear_modulus_in_GPa": 12, "Young's_modulus_in_GPa": 30}, "notes_on_the_results": {"notes": ["Elastic constants in GPa (atoms relaxed under strains of about 1%): C₁₁ = 38.8, C₁₂ = 10.2, C₄₄ = 10.6.", "A polycrystal, by Hill's mean: bulk modulus 19.8 GPa, shear modulus 11.9 GPa, Young's modulus 29.8 GPa, Poisson's ratio 0.25."]}, "run_times": {"this_calculation": ["Our DFT code, r²SCAN+D3 relaxation in a fixed cell for the elastic constants, 2 runs (2 atoms, 256 k-points, 1 step): 2 to 4 s each on 4 vCPUs (Intel Xeon)."]}}